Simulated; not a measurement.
{"formula": "Ba3Ta2O7", "space_group": "I4/mmm", "property": "orbital make-up of the electronic states", "method": {"name": "r²SCAN, with Löwdin's projections of the states", "program": "our DFT code", "known_error": "In our tests on 61 crystals, our DFT code and VASP agreed within 0.05 eV on a centre and 1 point on a share nine times in ten, but another choice of orbitals often changes a share by 10 to 60% of itself, and typically moves a centre by 0.1 eV, or by 0.3 for an early metal's d and 0.7 for a metal's p."}, "notes": ["Our DFT code projects the states on free atoms' orbitals, made orthogonal by Löwdin's method, and our own script averages over energy, so counts and shares are approximate.", "A shell's centre is the mean energy of the middle 80% of its filled states, over all its element's atoms, and its marks are the means around their 10% and 90% points. Its count includes its share of the bonds, so a formally empty shell has one too.", "What a shell has below the lowest energy that is counted, as in the 2s bands of N, O and F, is left out, so its count can be short.", "Energies are from the Fermi level, and states are counted down to −12 eV, or −17 for Ba 5p. A shell may have gaps between its marks, so its centre is a mean and needn't be a level. Weight in a distant band can pull a mark far out, and the centre too.", "Densities of states are of both spins, and are converged to about 5%, except beside narrow peaks and in dips. Those at the Fermi level are averaged over about 0.1 eV, so beside a steep edge they take in its tail.", "The rest of the states lies in shells that aren't named, such as most elements' outer s, or in no orbital, as between the atoms. Most metals' empty p shells aren't projected on, so their neighbours' counts and shares take in part of that weight.", "The empty d shell of Ba is projected on for the shares, and not for the counts.", "The d shell of Ba is wide enough to take in part of the neighbours' states, so its weight at the Fermi level can be too high.", "These states are calculated without spin–orbit coupling, which would split Ba 5p and Ta 5d."], "structure": {"cell": {"a": 4.082, "c": 21.663}, "sites": [["Ba", "2a", 0, 0, 0], ["Ba", "4e", 0, 0, 0.1864], ["Ta", "4e", 0, 0, 0.4051], ["O", "2b", 0, 0, 0.5], ["O", "4e", 0, 0, 0.3102], ["O", "8g", 0, 0.5, 0.0948]], "relaxed_in": "r²SCAN", "starting_structure": "a calculated one from the Alexandria database"}, "values": {"filled_shells": {"Ba 5p": {"electrons_per_atom": 5.9, "centre_eV": -14.6, "lower_mark_eV": -15.0, "upper_mark_eV": -13.3}, "Ta 5d": {"electrons_per_atom": 2.8, "centre_eV": -5.51, "lower_mark_eV": -8.5, "upper_mark_eV": -0.2}, "O 2p": {"electrons_per_atom": 5.0, "centre_eV": -6.09, "lower_mark_eV": -8.1, "upper_mark_eV": -4.7}}, "states_at_the_fermi_level_per_eV_per_atom": 0.23, "mean_states_per_eV_per_atom_in_ranges_from_the_fermi_level": {"−1.5 to 0 eV": 0.11, "−0.3 to 0 eV": 0.27, "0 to 0.3 eV": 0.24, "0 to 1.5 eV": 0.44}, "shares_at_the_fermi_level_percent": {"Ta 5d": 72, "Ba 5d": 14, "O 2p": 11, "the rest": 3}, "states_at_the_fermi_level_per_eV_per_atom_of_its_element": {"Ba 5d": 0.13, "Ta 5d": 0.99, "O 2p": 0.044}}, "ground_state": {"method": "r²SCAN", "program": "our DFT code", "energy_above_hull_meV_per_atom": 44, "magnetic_order": "none"}, "notes_on_the_results": {"notes": ["Within 1.5 eV of the Fermi level the density of states, per eV and atom and averaged over about 0.1 eV, is highest (0.77) at +0.95 eV. Unaveraged, it is under 0.002, as in a gap or a very light band, from about −4.32 to −1.22 eV."]}, "run_times": {"this_property": ["Our DFT code, r²SCAN single point with density of states, 2 runs (12 atoms, 9×9×9 k-mesh, 16×16×16 k-mesh for the density of states): 22 to 25 s each on 16 vCPUs (AMD EPYC).", "Of these, the runs added for the analysis of the shells (methods run: r²SCAN) used 5.9 vCPU-minutes.", "Of these, the runs added for the analysis of the Fermi level (methods run: r²SCAN) used 6.7 vCPU-minutes.", "A calculation may also rest on runs that weren't added for it."]}}